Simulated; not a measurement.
{"formula": "MnPtCu2", "space_group": "I-4m2", "property": "relaxed structure and formation energy", "method": {"name": "r²SCAN", "program": "our DFT code", "known_error": "On magnetic metals in our tests, it missed measured formation enthalpies by 0.08 eV per atom and volumes by 2% on average. Its competing phases and elements may have used any of our builds. Put on one zero, their energies agreed within 0.13 meV per atom in nine of ten, but about one magnetic run in fifty ended in another state."}, "notes": ["A learned potential took the relaxation's first steps, and DFT finished it. No distortion of lower symmetry was looked for, except any that an order of spins or orbitals brings, so the crystal may be unstable against one.", "The values with spin–orbit coupling rest on a further run, with no atom moved and the spins started along c. All the others leave it out. In our tests on six compounds, our DFT code and VASP differed by 0.01 eV per atom on average in the coupling's effect on the formation energy.", "The hull is built from a list of measured and predicted phases of these elements, in the same method. Most of those were relaxed by a learned potential and then loosely by DFT, which in a few left the potential's cell as it was.", "In our tests the cohesive energies of 22 transition metals missed by 0.4 eV per atom on average, and a compound carries its elements' errors in proportion.", "The states at the Fermi level are averaged over about 0.1 eV.", "A label such as Cu1 counts that element's sites, in the structure's order.", "The formation energy is relative to antiferromagnetic δ-Mn (lower in r²SCAN than its usual form), fcc Pt and fcc Cu.", "Our list of phases has no other structure of this formula, so none was compared.", "r²SCAN can give a metal moments that are too large, or that the real one lacks, and can choose the wrong order."], "values": {"formation_energy_eV_per_atom": -0.336, "energy_above_hull_meV_per_atom": 44, "cohesive_energy_eV_per_atom": 4.51, "band_gap_eV": 0.0, "states_at_fermi_level_per_eV_per_atom": 0.24, "unenhanced_sommerfeld_coefficient_mJ_per_K2_per_mol_of_atoms": 0.57, "density_g_per_cm3": 11.88, "volume_Å3_per_atom": 13.18, "magnetic_order": "antiferromagnetic", "kind_of_order_is_decided_in_this_method": true, "net_moment_μB_per_formula_unit": 0.0, "formation_energy_with_spin_orbit_eV_per_atom": -0.324, "band_gap_with_spin_orbit_eV": 0.0, "states_at_fermi_level_with_spin_orbit_per_eV_per_atom": 0.24, "dimensions_of_bonding": 3, "is_polar": false, "nearest_neighbours_Å": {"Mn–Cu": 2.64, "Mn–Pt": 2.64, "Pt–Cu": 2.64}, "neighbours": {"Mn": "4 Pt at 2.64 Å and 8 Cu (4 at 2.64 and 4 at 2.67 Å) [cuboctahedron]", "Pt": "4 Mn at 2.64 Å and 8 Cu (4 at 2.64 and 4 at 2.67 Å) [cuboctahedron]", "Cu1": "4 Pt at 2.64 Å, 4 Cu at 2.64 Å and 4 Mn at 2.67 Å [cuboctahedron]", "Cu2": "4 Mn at 2.64 Å, 4 Cu at 2.64 Å and 4 Pt at 2.67 Å [cuboctahedron]"}, "shortest_distances_of_other_pairs_Å": {"Mn–Mn": 3.78, "Pt–Pt": 3.78}, "lowest_mixture_of_other_formulas": [{"formula": "MnPt", "space_group": "P4/mmm", "share_of_atoms": 0.5, "formation_energy_eV_per_atom": -0.76, "structure_is_from": "the Materials Project"}, {"formula": "Cu", "share_of_atoms": 0.5}], "energy_above_that_mixture_meV_per_atom": 44}, "structure": {"cell": {"a": 3.781, "c": 7.374}, "sites": [["Mn", "2a", 0, 0, 0], ["Pt", "2c", 0, 0.5, 0.25], ["Cu", "2b", 0, 0, 0.5], ["Cu", "2d", 0, 0.5, 0.75]], "relaxed_in": "r²SCAN", "before_relaxation": {"source": "a calculated one from the Alexandria database", "space_group": "I-4m2", "cell": {"a": 3.779, "c": 7.551}, "sites": [["Mn", "2a", 0, 0, 0], ["Pt", "2c", 0, 0.5, 0.25], ["Cu", "2b", 0, 0, 0.5], ["Cu", "2d", 0, 0.5, 0.75]]}}, "run_times": {"relaxation_and_ground_state": ["The learned potential PET-OMat, first guess at the structure, which DFT may not use (4 atoms): 8 s on 4 vCPUs (Intel Xeon).", "Our DFT code, r²SCAN single point, 7 runs (spin-polarised): from 10 s (4 atoms, 200 k-points) to 58 s (8 atoms, 810 k-points) on 4 vCPUs (Intel Xeon), summing to 3.3 min.", "Our DFT code, r²SCAN single point, 3 runs (spin-polarised, light settings): from 19 s (8 atoms, 512 k-points) to 44 s (16 atoms, 256 k-points) on 16 vCPUs (Intel Xeon), summing to 91 s.", "Our DFT code, r²SCAN relaxation (4 atoms, 800 k-points, spin-polarised, 5 steps): 30 s on 4 vCPUs (Intel Xeon).", "Our DFT code, r²SCAN relaxation, 3 runs (spin-polarised): from 9 s (8 atoms, 384 k-points, 5 steps) to 35 s (4 atoms, 3,888 k-points, 5 steps) on 16 vCPUs, summing to 57 s.", "Our DFT code, r²SCAN single point with band energies (8 atoms, 810 k-points, bands at 205 k-points, spin-polarised): 19 s on 16 vCPUs (AMD EPYC).", "Our DFT code, r²SCAN single point with density of states (8 atoms, 216 k-points, 1,728-point k-mesh for the density of states, spin-polarised): 9 s on 16 vCPUs (AMD EPYC).", "Our DFT code, r²SCAN+SOC single point with density of states (8 atoms, 216 k-points, 1,728-point k-mesh for the density of states): 17 s on 16 vCPUs (AMD EPYC).", "Together these used 67 vCPU-minutes."]}}